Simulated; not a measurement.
{"formula": "SrAl", "space_group": "R-3m", "property": "electric field gradients and quadrupole couplings", "method": {"name": "r²SCAN+rVV10", "program": "dft", "known_error": "In our tests on 74 crystals, 83 quadrupole couplings of various elements lay typically 10% from the measured ones, and within 25% four times in five, though small ones can be far off."}, "notes": ["The gradients are for atoms at rest. Vzz is the tensor's principal value of largest size. A coupling is the size of eQVzz/h, for the isotope's tabulated quadrupole moment Q (Stone, IAEA, INDC(NDS)-0833, 2021)."], "caution": "Some of these results are doubtful; see the notes after them.", "values": {"sites": {"Sr": {"Vzz_1e21_V_per_m2": -0.18, "asymmetry": 0.0, "isotope": "87Sr", "quadrupole_coupling_size_MHz": 1.32, "highest_NQR_line_MHz": 0.219}, "Al": {"Vzz_1e21_V_per_m2": 1.65, "asymmetry": 0.0, "Vzz_axis": "along c", "isotope": "27Al", "quadrupole_coupling_size_MHz": 5.84, "highest_NQR_line_MHz": 1.75}}}, "structure": {"cell": {"a": 4.495, "c": 25.21}, "sites": [["Sr", "6c", 0, 0, 0.0903], ["Al", "6c", 0, 0, 0.3328]], "relaxed_in": "r²SCAN+rVV10", "starting_structure": "a calculated one from the Alexandria database"}, "ground_state": {"method": "r²SCAN+rVV10", "program": "dft", "energy_above_hull_meV_per_atom": 32, "magnetic_order": "none"}, "notes_on_the_results": {"notes": ["By Löwdin's projections, Al's p orbital along the axis of Vzz holds 0.89 electrons, and the two across it 0.79 each on average. These counts move charge from anions to cations, so they compare only between sites with like neighbours, and to about 0.03 electron. In our tests an imbalance of under 0.2 electron followed the gradient poorly.", "At Sr, a coarser mesh of k-points may change the gradient by up to a quarter, or by 0.04 × 10²¹ V/m² where it is small.", "The remaining notes are on the crystal's structure and ground state.", "Another structure of this formula, one built by analogy with a form of EuAl, in space group Pmmn, lies 21 meV per atom below the crystal."]}, "run_times": {"this_property": ["r²SCAN+rVV10 single point with electric field gradients, 2 runs (4 atoms): 6 s (2,916 k-points) and 15 s (8,000 k-points) on 16 vCPUs (AMD EPYC).", "r²SCAN+rVV10 single point (4 atoms, 1,728 k-points): 17 s on 4 vCPUs (AMD EPYC).", "Together these used 6.7 vCPU-minutes."]}}